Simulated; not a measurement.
{"series": "Cu as an interstitial at the grain boundaries of TaN (WC type)", "what_changes": "the boundary", "about": "These values are gathered from the members' own records, and the series may have further members that aren't given here. A pair of members is compared in the methods that have both. The methods disagree on it if two put it in opposite orders, each by more than any stated margin, and it's otherwise too close to tell if one is within that margin. Signs are counted likewise. A percentage is null where the mean size is within the margin. Agreement between methods doesn't show that they're right.", "quantities": [{"quantity": "segregation energy, in eV: the guest's lowest form at the boundary less its lowest in the bulk, so negative where it's bound", "methods_and_checks": ["r²SCAN relaxations, from a learned potential's search, with the other methods as single points on those structures, scaled to their own lattices. They're at 0 K, with one guest in a small periodic cell. A guest is kept to its named sort of site, in the bulk too, though it may prefer another. In our tests on 6 cases in conducting compounds, twice the area moved the lowest segregation energy by 0.03 eV on average (3% of the mean size, and at most 0.05 eV), and the change in the work of separation by 0.02 eV on average (2% of the mean size, and at most 0.03 eV). Harder searches on other potentials found a form over 0.05 eV lower, in the bulk or at the boundary, in 1 of 20 random cases, and on the faces in 1 of 20. The wider cells were of NiAl, RuAl and TiN, the searches were in those, ZrN and TaN, and neither had a silicide or an antisite. An added guest in a conducting compound has many forms. The perfect crystal's energy, from which a segregation energy counts, is corrected to a cell of 432 sites, by r²SCAN's change there, in every method. Too few measurements could be compared to pass or fail our segregation energies in conducting compounds. Against the only one, a loosely measured free energy in NiAl, r²SCAN bound the guest too strongly, by 438% of the measured size."], "members": [{"member": "(10-12) twin boundary", "r²SCAN": -5.22, "PBEsol": -5.06, "RPBE": -4.89}, {"member": "(10-11) twin boundary", "r²SCAN": -2.9, "PBEsol": -2.76, "RPBE": -2.75}, {"member": "Σ7 (21-30) twin boundary", "note": "In a form that counts at the boundary, the pushed N atom lies 4.6 Å from the guest. So they're nearly two separate defects, which may gain more by parting further than was allowed.", "r²SCAN": -6.21, "PBEsol": -5.98, "RPBE": -5.84}, {"member": "(11-21) twin boundary", "r²SCAN": -3.64, "PBEsol": -3.69, "RPBE": -3.77}, {"member": "(11-22) twin boundary", "r²SCAN": -7.62, "PBEsol": -7.5, "RPBE": -7.26}], "agreement": {"margin": 0.05, "all methods": {"on_each_member's_sign": {"agree": 5, "disagree": 0}, "on_each_pair's_order": {"agree": 10, "disagree": 0}}, "PBEsol against r²SCAN": {"on_each_member's_sign": {"agree": 5, "disagree": 0}, "on_each_pair's_order": {"agree": 10, "disagree": 0}, "mean_difference": 0.12, "mean_absolute_difference_as_percent_of_the_mean_size": 2.7, "mean_absolute_difference_in_changes_between_members_as_percent_of_their_mean_size": 5.0}, "RPBE against r²SCAN": {"on_each_member's_sign": {"agree": 5, "disagree": 0}, "on_each_pair's_order": {"agree": 10, "disagree": 0}, "mean_difference": 0.216, "mean_absolute_difference_as_percent_of_the_mean_size": 5.2, "mean_absolute_difference_in_changes_between_members_as_percent_of_their_mean_size": 10.1}}}, {"quantity": "change in the ideal work of separation, in eV for each guest, when the boundary is parted into two free faces, with the guest in its lowest form on or just under either face", "methods_and_checks": ["r²SCAN relaxations, from a learned potential's search, with the other methods as single points on those structures, scaled to their own lattices. They're at 0 K, with one guest in a small periodic cell. A guest is kept to its named sort of site, in the bulk too, though it may prefer another. In our tests on 6 cases in conducting compounds, twice the area moved the lowest segregation energy by 0.03 eV on average (3% of the mean size, and at most 0.05 eV), and the change in the work of separation by 0.02 eV on average (2% of the mean size, and at most 0.03 eV). Harder searches on other potentials found a form over 0.05 eV lower, in the bulk or at the boundary, in 1 of 20 random cases, and on the faces in 1 of 20. The wider cells were of NiAl, RuAl and TiN, the searches were in those, ZrN and TaN, and neither had a silicide or an antisite. An added guest in a conducting compound has many forms. Too few measurements could be compared to pass or fail our changes to cohesion in conducting compounds. r²SCAN had the right sign for 0 of 2 guests that mechanical tests find to strengthen NiAl's boundaries, or for 2 of 2 with the guest left where the cut finds it. No other compound was checked."], "members": [{"member": "(10-12) twin boundary", "note": "In r²SCAN, PBEsol and RPBE, on the faces, the cell without the guest is magnetic, and the guest can change its moments.", "r²SCAN": -2.35, "PBEsol": -2.33, "RPBE": -2.75}, {"member": "(10-11) twin boundary", "note": "In r²SCAN, PBEsol and RPBE, on the faces, the cell without the guest is magnetic, and the guest can change its moments.", "r²SCAN": -4.42, "PBEsol": -4.21, "RPBE": -4.31}, {"member": "Σ7 (21-30) twin boundary", "note": "In a form that counts at the boundary, the pushed N atom lies 4.6 Å from the guest. So they're nearly two separate defects, which may gain more by parting further than was allowed. Relaxed again without the guest, the host of the lowest form on the faces ends in another form, 0.38 eV below the clean parted cell in r²SCAN. The guest's energies there count from that host. If it takes that form only once the guest has gone, they're too high by as much. In r²SCAN, PBEsol and RPBE, on the faces, the cell without the guest is magnetic, and the guest can change its moments. ", "r²SCAN": -1.83, "PBEsol": -1.88, "RPBE": -2.12}, {"member": "(11-21) twin boundary", "note": "In r²SCAN, on the faces, the cell without the guest is magnetic, which may be an artefact. ", "r²SCAN": -3.99, "PBEsol": -3.76, "RPBE": -3.78}, {"member": "(11-22) twin boundary", "note": "In r²SCAN, on the faces, the final single point has forces of up to 0.32 eV/Å, so the form may lie somewhat lower. In r²SCAN, on the faces, the cell without the guest is magnetic, which may be an artefact.", "r²SCAN": 0.19, "PBEsol": 0.2, "RPBE": 0.01}], "agreement": {"margin": 0.05, "all methods": {"on_each_member's_sign": {"agree": 4, "disagree": 0, "too_close_to_tell": 1}, "on_each_pair's_order": {"agree": 10, "disagree": 0}}, "PBEsol against r²SCAN": {"on_each_member's_sign": {"agree": 5, "disagree": 0}, "on_each_pair's_order": {"agree": 10, "disagree": 0}, "mean_difference": 0.084, "mean_absolute_difference_as_percent_of_the_mean_size": 4.1, "mean_absolute_difference_in_changes_between_members_as_percent_of_their_mean_size": 6.7}, "RPBE against r²SCAN": {"on_each_member's_sign": {"agree": 4, "disagree": 0, "too_close_to_tell": 1}, "on_each_pair's_order": {"agree": 10, "disagree": 0}, "mean_difference": -0.11, "mean_absolute_difference_as_percent_of_the_mean_size": 9.3, "mean_absolute_difference_in_changes_between_members_as_percent_of_their_mean_size": 14.2}}}]}